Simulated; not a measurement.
{"formula": "Cr5B3", "space_group": "I4/mcm", "property": "relaxed structure and ground state", "method": {"name": "revPBE", "program": "dft", "in_general": "The crystal is relaxed with density functional theory in a plane-wave PAW code, using revPBE, a GGA functional, with spin. DFT starts from a learned potential's guess (PET-MAD or PET-OMat) where that lies near the starting structure, and from the starting structure too where the guess goes far. A few collinear magnetic orders are tried wherever a moment survives, and the relaxation keeps the starting symmetry unless such an order lowers it. All this is at 0 K, for perfectly ordered crystals, without zero-point energy, spin–orbit coupling, a Hubbard U or long-range dispersion forces."}, "values": {"volume_Å3_per_atom": 9.3, "density_g_per_cm3": 6.53, "formation_energy_eV_per_atom": -0.408, "band_gap_eV": 0.0, "magnetic_order": "none"}, "structure": {"cell": {"a": 5.457, "c": 9.992}, "sites": [["Cr", "4c", 0, 0, 0], ["Cr", "16l", 0.1713, 0.6713, 0.146], ["B", "4a", 0, 0, 0.25], ["B", "8h", 0.3821, 0.8821, 0]], "relaxed_in": "revPBE", "starting_structure": "a calculated one from the Materials Project", "before_relaxation": {"space_group": "I4/mcm", "cell": {"a": 5.41, "c": 9.864}, "sites": [["Cr", "4c", 0, 0, 0], ["Cr", "16l", 0.1711, 0.6711, 0.146], ["B", "4a", 0, 0, 0.25], ["B", "8h", 0.3819, 0.8819, 0]]}}, "notes_on_the_results": {"notes": ["Relaxed Cr₅B₃: space group I4/mcm, 16 atoms in the primitive cell, 9.30 Å³ per atom, 6.53 g/cm³", "Neighbours: Cr1 has 6 B (4 at 2.18 and 2 at 2.50 Å) and 8 Cr at 2.49 Å [CrB₆ octahedron, uneven bonds]. Cr2 has 5 B (2 at 2.17, 1 at 2.18 and 2 at 2.27 Å) and 11 Cr at 2.41 to 2.92 Å. B1 has 10 Cr (8 at 2.27 and 2 at 2.50 Å). B2 has 1 B at 1.82 Å and 8 Cr (4 at 2.17 and 4 at 2.18 Å).", "Formation energy: −0.408 eV per atom, from antiferromagnetic bcc Cr (space group Im-3m) and α-rhombohedral B (space group R-3m).", "Magnetism: no moments. No lower state came from starting with parallel or opposed spins.", "Band gap (revPBE): none, so it is a metal. The density of states at the Fermi level, averaged over about 0.1 eV, is 0.80 per eV per atom."]}, "run_times": {"this_calculation": ["The learned potential PET-OMat, first guess at the structure, which DFT may not use (16 atoms): 9 s on 4 vCPUs (AMD EPYC).", "revPBE single point, 17 runs: from 4 s (16 atoms, 245 k-points, light settings) to 26 s (32 atoms, 128 k-points, spin-polarised, light settings) on 4 vCPUs (AMD EPYC), summing to 3.4 min.", "revPBE single point, 3 runs (16 atoms, spin-polarised, light settings): from 8 s (245 k-points) to 13 s (200 k-points) on 16 vCPUs (AMD EPYC), summing to 29 s.", "revPBE relaxation (16 atoms, 245 k-points, 6 steps): 9 s on 4 vCPUs (AMD EPYC).", "revPBE single point with band energies (16 atoms, 288 k-points, bands at 153 k-points): 7 s on 16 vCPUs (AMD EPYC).", "Together these used 24 vCPU-minutes."]}}